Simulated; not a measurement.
{"formula": "(H3O)I·2H2O", "space_group": "Cc", "property": "band gap", "method": {"name": "HSE06, without phonons or spin–orbit coupling, but for the values that name the coupling", "program": "dft", "known_error": "In our tests on crystals of molecules or rare-gas atoms, HSE06's gap was 2 to 4.6 eV narrower than our G₀W₀'s and 3.8 narrower than one measured band gap, though 0.3 above one edge of absorption."}, "notes": ["The change that spin–orbit coupling makes to the gap is from HSE06 made self-consistent with it.", "Coordinates of k are in the reciprocal axes of the conventional cell."], "values": {"band_gap_eV": 4.78, "gap_type": "direct", "valence_top_at": "Γ", "conduction_bottom_at": "Γ", "least_direct_gap_eV": 4.78, "band_gap_with_spin_orbit_eV": 4.52, "least_direct_gap_with_spin_orbit_eV": 4.52}, "structure": {"cell": {"a": 12.384, "b": 6.047, "c": 6.251, "beta": 90.26}, "sites": [["O", "4a", 0, 0.1516, 0], ["O", "4a", -0.0004, 0.3434, 0.3466], ["O", "4a", 0.1299, 0.2514, 0.6539], ["H", "4a", 0.0022, 0.2571, 0.1948], ["H", "4a", 0.052, 0.2065, 0.894], ["H", "4a", 0.0557, 0.2911, 0.4557], ["H", "4a", 0.1754, 0.1196, 0.6398], ["H", "4a", 0.1804, 0.3756, 0.667], ["H", "4a", 0.4295, 0.3335, 0.4295], ["H", "4a", 0.428, 0.1786, 0.9152], ["I", "4a", 0.2809, 0.2494, 0.157]], "relaxed_in": "r²SCAN+rVV10", "starting_structure": "a guess, made by putting other elements into another crystal's structure, and relaxing or resizing it with learned potentials"}, "ground_state": {"method": "r²SCAN+rVV10", "program": "dft", "energy_above_hull_meV_per_atom": 0, "band_gap_eV": 4.14, "band_gap_with_spin_orbit_eV": 3.9, "magnetic_order": "none"}, "notes_on_the_results": {"notes": ["The valence bands are as high at the zone-boundary point k = (0.5, 0.5, −0.5), to within 0.01 eV."]}, "run_times": {"this_property": ["HSE06 single point with band energies, 2 runs (22 atoms): 11 s (18 k-points, bands at 1 k-point) and 25 s (3×3×3 k-mesh, bands at 3 k-points) on 16 vCPUs (Intel Xeon).", "HSE06+SOC single point with band energies (22 atoms, 18 k-points, bands at 1 k-point): 77 s on 16 vCPUs (Intel Xeon).", "Together these used 30 vCPU-minutes."]}}